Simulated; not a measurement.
{"formula": "Li8Sb2Se", "space_group": "Immm", "property": "Mössbauer parameters", "of": {"nucleus": "121Sb"}, "method": {"name": "r²SCAN", "program": "dft", "known_error": "In our tests its isomer shifts missed 16 measured ones by 0.5 mm/s on average, and its quadrupole couplings missed 83 measured ones of various elements, three of them Sb's, by 10% in the median."}, "notes": ["The parameters are for atoms at rest. Velocities are for the γ ray of 37.13 keV. The coupling is eQVzz, for the ground level's tabulated quadrupole moment Q of −543 mb (Stone, IAEA, INDC(NDS)-0833, 2021).", "The isomer shift is against InSb, from the density at the nucleus by a straight line that is fitted to the measured shifts of 16 sites. In our tests that line put InSb itself at +0.47 mm/s, and not at zero. How well it ranks similar crystals hasn't been tested.", "Spin–orbit coupling is left out, which can move the gradients at and beside Sb. In our tests it moved some heavy elements' by next to nothing, and Bi's in Bi₂Se₃ by over half.", "The remaining notes are on the crystal's structure and ground state.", "With spin–orbit coupling a gap in r²SCAN is usually too narrow, so it needn't be nearer the real one than the gap without."], "caution": "The crystal's structure or ground state is in some doubt; see the notes after the results.", "values": {"sites": {"Sb": {"isomer_shift_mm_per_s": 2.06, "quadrupole_coupling_mm_per_s": 2.15, "Vzz_1e21_V_per_m2": -4.91, "asymmetry": 0.21, "Vzz_axis": "along a"}}}, "structure": {"cell": {"a": 4.636, "b": 6.142, "c": 14.067}, "sites": [["Li", "4g", 0, 0.2561, 0], ["Li", "4i", 0, 0, 0.2011], ["Li", "8l", 0, 0.2477, 0.3569], ["Sb", "4j", 0.5, 0, 0.3265], ["Se", "2b", 0, 0.5, 0.5]], "relaxed_in": "r²SCAN", "starting_structure": "a calculated one from the Alexandria database"}, "ground_state": {"method": "r²SCAN", "program": "dft", "energy_above_hull_meV_per_atom": 37, "magnetic_order": "none"}, "notes_on_the_results": {"notes": ["By Löwdin's projections, Sb's valence shell holds 1.64 s and 4.93 p electrons, of which the p orbital along the axis of Vzz holds 1.66 electrons, and the two across it 1.63 each on average. These counts move charge from anions to cations, so they compare only between sites with like neighbours, and to about 0.03 electron. In our tests an imbalance of under 0.2 electron followed the gradient poorly. In a few test crystals an s electron was worth about −19 mm/s of shift, and a p electron +1.", "The remaining notes are on the crystal's structure and ground state.", "Without spin–orbit coupling, a narrow gap in r²SCAN of a compound of Sb, Te, Hg or Tl can be too wide as well as too narrow."]}, "run_times": {"this_property": ["r²SCAN single point with electric field gradients (11 atoms, 200 k-points): 18 s on 4 vCPUs (Intel Xeon).", "r²SCAN single point (11 atoms, 200 k-points): 22 s on 4 vCPUs (Intel Xeon).", "Together these used 2.7 vCPU-minutes."]}}